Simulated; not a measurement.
{"formula": "PdP2O7", "space_group": "P2_1/c", "property": "refractive index and optical absorption", "method": {"name": "r²SCAN by independent particles, moved to HSE06's gap, without excitons, local fields, phonons or spin–orbit coupling", "program": "dft", "known_error": "In our tests on 54 crystals with direct gaps over 1.2 eV, it missed the refractive index measured below the gap by 3% on average, while Abbe numbers were about a quarter too high, and absorption near the edge was often only half the measured."}, "notes": ["If this gap lies between the filled and the empty d levels of Pd, excitations within that shell can absorb light far below it.", "The onsets share the error of HSE06's gap. We have no test on such crystals, and in our tests on nine compounds of Pd, Pt or Ir without moments, none an oxide, fluoride or chloride, HSE06 missed the measured gap by 0.3 eV on average, either way.", "The remaining notes are on the crystal's structure and ground state.", "In our tests on compounds of Rh, Ir, Pd, Pt or Au with oxygen or a halogen, the gap in r²SCAN was typically 30 to 50% narrower than HSE06's, which may itself be too wide."], "caution": "Some of these results are doubtful; see the notes after them.", "values": {"refractive_index_at_long_wavelengths": 2.12, "electronic_permittivity": 4.48, "refractive_index_at_589_nm": 2.28, "refractive_index_at_589_nm_by_polarisation": {"nearly perpendicular to the bc plane": 2.1, "along b": 2.32, "at 10° from c": 2.4}, "birefringence_at_long_wavelengths": 0.202, "birefringence_at_589_nm": 0.302, "abbe_number": null, "onset_of_direct_absorption_at_1_per_μm_eV": 2.9, "onset_above_band_gap_eV": 0.28, "onset_of_direct_absorption_at_10_per_μm_eV": 3.19, "direct_absorption_at_589_nm_per_μm": 0, "efficiency_of_an_ideal_solar_cell_0.5_μm_thick_by_direct_absorption_percent": 5.5}, "structure": {"cell": {"a": 7.101, "b": 7.869, "c": 9.391, "beta": 113.19}, "sites": [["Pd", "2a", 0, 0, 0], ["Pd", "2d", 0.5, 0, 0.5], ["P", "4e", 0.0676, 0.1782, 0.3199], ["P", "4e", 0.3453, 0.747, 0.2078], ["O", "4e", 0.0576, 0.1866, 0.1544], ["O", "4e", 0.1226, 0.1412, 0.8829], ["O", "4e", 0.1513, 0.6301, 0.1821], ["O", "4e", 0.199, 0.0352, 0.4207], ["O", "4e", 0.277, 0.5996, 0.6011], ["O", "4e", 0.4472, 0.7142, 0.8809], ["O", "4e", 0.5007, 0.6372, 0.1761]], "relaxed_in": "r²SCAN", "starting_structure": "a guess, made by putting other elements into another crystal's structure, and relaxing or resizing it with learned potentials"}, "ground_state": {"method": "r²SCAN", "program": "dft", "energy_above_hull_meV_per_atom": 0, "magnetic_order": "none"}, "notes_on_the_results": {"notes": ["Every transition is moved up by 1.31 eV, which makes the least direct gap 2.62 eV, as in HSE06. That is also its band gap.", "The transition across r²SCAN's least direct gap, at Γ, is forbidden or nearly so: its Kane energy 2|p|²/m is under 0.01 eV. The first transition at that point whose mean Kane energy is 1 eV or more lies 1.21 eV higher.", "Some polarisation reaches 1 per μm at 2.88 eV, and at 3.10 eV all of them do, a spread of 0.22 eV. The first polarisation lies along c and the last at 11° from a, 78° apart.", "Up to 10 eV, the mean ε₂, smoothed by 0.1 eV, has peaks of 5.6 at 3.9 eV and 1.3 at 7.5 eV.", "The mean index rises by 0.1731 from 656 to 486 nm, for an Abbe number of 7.4, which doesn't count, since the crystal absorbs at or near those wavelengths.", "Sunlight (AM1.5G) offers 4.8 mA/cm² above the band gap of 2.62 eV, of which a film 500 nm thick on a mirror, with no reflection at its front, absorbs 2.6. With only the radiative loss of a perfect absorber with that gap, a film's efficiency would be 5.5%. That is as uncertain as the absorption near the edge.", "The shift exceeds the gap that it corrects, so the strength of the absorption near the edge is uncertain."]}, "run_times": {"this_property": ["HSE06 single point with band energies (40 atoms, 30 k-points, bands at 8 k-points): 40 s on 32 vCPUs (AMD EPYC).", "r²SCAN single point with independent-particle optics (40 atoms, 36 k-points, 269 bands, k·p interpolation between the k-points): 54 s on 16 vCPUs (Intel Xeon).", "r²SCAN single point with independent-particle optics (40 atoms, 36 k-points, 1 k-point for the optics, 70 empty bands): 19 s on 16 vCPUs (AMD EPYC).", "Together these used 41 vCPU-minutes."]}}